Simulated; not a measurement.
{"formula": "Sc6SnBi2Te3", "space_group": "C2/m", "property": "relaxed structure and formation energy", "method": {"name": "r²SCAN+rVV10", "program": "our DFT code"}, "notes": ["A learned potential took the relaxation's first steps, and DFT finished it. No distortion of lower symmetry was looked for, except any that an order of spins or orbitals brings, so the crystal may be unstable against one.", "The values with spin–orbit coupling rest on a further run, with no atom moved. All the others leave it out. In our tests on six compounds, our DFT code and VASP differed by 0.01 eV per atom on average in the coupling's effect on the formation energy.", "The hull is built from a list of measured and predicted phases of these elements, in the same method. Most of those were relaxed by a learned potential and then loosely by DFT, which in a few left the potential's cell as it was.", "In our tests the cohesive energies of 22 transition metals missed by 0.4 eV per atom on average, and a compound carries its elements' errors in proportion.", "Without spin–orbit coupling, which lowers free atoms of Tl, Pb, Bi and Po, the cohesive energy is too high.", "The states at the Fermi level are averaged over about 0.1 eV.", "A label such as Sc1 counts that element's sites, in the structure's order.", "Our list of phases has no other structure of this formula, so none was compared."], "structure": {"cell": {"a": 18.222, "b": 4.175, "c": 8.373, "beta": 103.36}, "sites": [["Sc", "4i", 0.1613, 0, 0.0817], ["Sc", "4i", 0.1671, 0, 0.5814], ["Sc", "4i", 0.4997, 0, 0.238], ["Sn", "2a", 0, 0, 0], ["Bi", "4i", 0.3335, 0, 0.6667], ["Te", "2c", 0, 0, 0.5], ["Te", "4i", 0.3316, 0, 0.1665]], "relaxed_in": "r²SCAN+rVV10", "before_relaxation": {"source": "a calculated one from the Alexandria database", "space_group": "C2/m", "cell": {"a": 18.342, "b": 4.195, "c": 8.418, "beta": 103.47}, "sites": [["Sc", "4i", 0.1614, 0, 0.0799], ["Sc", "4i", 0.1663, 0, 0.5822], ["Sc", "4i", 0.499, 0, 0.2391], ["Sn", "2a", 0, 0, 0], ["Bi", "4i", 0.3335, 0, 0.667], ["Te", "2c", 0, 0, 0.5], ["Te", "4i", 0.3312, 0, 0.1665]]}}, "values": {"formation_energy_eV_per_atom": -1.082, "energy_above_hull_meV_per_atom": 30, "cohesive_energy_eV_per_atom": 4.53, "band_gap_eV": 0.0, "states_at_fermi_level_per_eV_per_atom": 0.39, "unenhanced_sommerfeld_coefficient_mJ_per_K2_per_mol_of_atoms": 0.92, "density_g_per_cm3": 6.37, "volume_Å3_per_atom": 25.82, "magnetic_order": "none", "formation_energy_with_spin_orbit_eV_per_atom": -1.071, "band_gap_with_spin_orbit_eV": 0.0, "states_at_fermi_level_with_spin_orbit_per_eV_per_atom": 0.4, "dimensions_of_bonding": 3, "is_polar": false, "nearest_neighbours_Å": {"Sc–Sn": 2.86, "Sc–Bi": 2.94, "Sc–Te": 2.96}, "neighbours": {"Sc1": "1 Sn at 2.86 Å, 2 Bi at 2.95 Å and 3 Te (2 at 2.97 and 1 at 3.02 Å)", "Sc2": "3 Bi (2 at 2.94 and 1 at 2.95 Å) and 3 Te at 2.96 Å", "Sc3": "2 Sn at 2.89 Å, 1 Bi at 2.96 Å and 3 Te (1 at 2.98 and 2 at 3.03 Å)", "Sn": "6 Sc (2 at 2.86 and 4 at 2.89 Å) [octahedron]", "Bi": "6 Sc (2 at 2.94, 3 at 2.95 and 1 at 2.96 Å) [octahedron]", "Te1": "6 Sc (2 at 2.96 and 4 at 3.03 Å) [TeSc₆ octahedron]", "Te2": "6 Sc at 2.96 to 3.02 Å [TeSc₆ octahedron, angles 86 to 93°]"}, "shortest_distances_of_other_pairs_Å": {"Sc–Sc": 3.99}, "lowest_mixture_of_other_formulas": [{"formula": "Sc5Te6", "space_group": "P-3m1", "share_of_atoms": 0.458, "formation_energy_eV_per_atom": -1.443, "structure_is_by_analogy": true}, {"formula": "Sc5Sn2Bi2", "space_group": "Cmce", "share_of_atoms": 0.375, "formation_energy_eV_per_atom": -0.818, "structure_is_from": "Alexandria"}, {"formula": "ScBi", "space_group": "P6_3/mmc", "share_of_atoms": 0.167, "formation_energy_eV_per_atom": -0.864, "structure_is_from": "our own calculations"}], "energy_above_that_mixture_meV_per_atom": 30}, "notes_on_the_results": {"notes": ["Through its 3 Te, each Sc shares edges with 3 Sc, and corners with 9 Sc (Sc–Te–Sc 86 to 180°). That count leaves out Sn and Bi.", "The formation energy is relative to hcp Sc (ferromagnetic in r²SCAN+rVV10, unlike the real metal; the moments lower that metal by about 40 meV per Sc atom), grey Sn, rhombohedral Bi and trigonal Te.", "No lower state came from starting with parallel spins."], "on_the_method": {"known_error": "On compounds with a large volume per atom in our tests, it missed measured formation enthalpies by 0.06 eV per atom and volumes by 1.7% on average. Its competing phases and elements may have used any of our builds. Put on one zero, their energies agreed within 0.13 meV per atom in nine of ten, but about one magnetic run in fifty ended in another state."}}, "run_times": {"relaxation_and_ground_state": ["The learned potential PET-MAD, first guess at the structure, which DFT may not use (12 atoms): 10 s on 4 vCPUs (Intel Xeon).", "Our DFT code, r²SCAN+rVV10 single point (12 atoms, 36 k-points, spin-polarised): 23 s on 4 vCPUs (AMD EPYC).", "Our DFT code, r²SCAN+rVV10 single point, 4 runs (12 atoms): from 6 s (120 k-points, light settings) to 18 s (288 k-points) on 16 vCPUs (AMD EPYC), summing to 46 s.", "Our DFT code, r²SCAN+rVV10 relaxation (12 atoms, 135 k-points, 5 steps): 21 s on 16 vCPUs (AMD EPYC).", "Our DFT code, r²SCAN+rVV10 single point with band energies (12 atoms, 160 k-points, bands at 225 k-points): 20 s on 16 vCPUs (AMD EPYC).", "Our DFT code, r²SCAN+rVV10 single point with density of states (12 atoms, 80 k-points, 640-point k-mesh for the density of states): 20 s on 16 vCPUs (AMD EPYC).", "Our DFT code, r²SCAN+rVV10+SOC single point with density of states (12 atoms, 80 k-points, 640-point k-mesh for the density of states): 57 s on 16 vCPUs (AMD EPYC).", "Together these used 46 vCPU-minutes."]}}